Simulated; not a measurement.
{"fragment": "AlH2Br", "formula": "AlH2Br", "face": "W(110)", "about": "Part of a network of reactions for the thermal atomic layer deposition of W on itself. The slab was cut from the crystal at rev-vdW-DF2's lattice (a = 3.172 Å), and is 6.7 Å thick, with its lowest 50% of atoms held. In rev-vdW-DF2's tests of this slab with Cl, CO and an adatom, a finer k-mesh than the energies' moved an energy of adsorption by up to 0.04 eV (2.1%), a wider cell (where the site was the same) by 0.010 eV (0.5%), and more held layers by 0.02 eV (0.8%), where the percentages are of those energies' mean size.", "method": "Plane-wave PAW DFT. rev-vdW-DF2 made the structures and vibrations, from starts that learned potentials proposed, and r²SCAN+rVV10, optB88-vdW and RPBE are single points on those structures. optB88-vdW is close kin to rev-vdW-DF2, so their agreement shows little, and RPBE has no dispersion, so it binds large fragments too weakly. A star marks what is adsorbed. Each fragment is alone in its cell on a clean face, where a film that grows is crowded and rough. Energies are electronic, with no zero-point energy unless they say so. The slab is W64, with its lowest 32 atoms held, in a cell of 1.14 nm² by 25 Å, with a dipole correction. Its k-mesh is 3×3 for structures and 3×3 for energies, which are extrapolated from a Gaussian smearing of 0.2 eV. Each energy had a search for lower electronic states. rev-vdW-DF2's also tested for a magnet, and the other methods have spin only where it found one. Free molecules and solids were relaxed in rev-vdW-DF2 too, in cells and meshes of their own, and each method has one cutoff for them and the slab. Atoms count as bonded within 1.22 times the sum of their covalent radii plus 0.1 Å, and hollows of different stacking aren't told apart. Wavenumbers are with the slab held still, so by the reduced mass the stretch of a bond to one of its atoms is too low, by up to about half where that atom is much the lighter.", "search": "The learned potential PET-MAD relaxed 40 starts, which were made by docking it at random sites. It then tried 16 changes to the lowest. Another learned potential relaxed 96 more starts. DFT relaxed 4 of the proposed structures.", "known_errors": ["Against 9 binding energies of H, O and small molecules on Ru, Rh and Ir, derived from measurements, the mean absolute error was 0.33 eV (29% of the mean size) in rev-vdW-DF2, 0.49 (43%) in r²SCAN+rVV10, 0.33 (29%) in optB88-vdW and 0.29 (25%) in RPBE. In rev-vdW-DF2, all of them were too strong. RPBE's error is mostly that of NH₃ and two alkanes, which it binds too weakly or not at all. In rev-vdW-DF2, 7 differences between them of over 0.2 eV (0.61 on average) were 25% off, and 100% had the right sign. So rev-vdW-DF2 missed our pass mark (0.2 eV and 25%, with differences under 50% off and 85% right in sign). Trends between faces are barely tested. No measured case had a halogen, a precursor or a large ligand, or was on Mo or a compound.", "In all 26 whole reactions that were checked against tabulated enthalpies (of metal halides, carbonyls and RuO₄), all four methods put the way from the gaseous precursor to the film too far uphill, by a mean 1.6 to 1.9 eV a molecule (47% to 57% of the mean size). Their spread doesn't show this error, and how it's shared among the steps is unknown.", "A random 75 early fragments were searched again, about three times as hard and from another seed. In rev-vdW-DF2 that found a state over 0.1 eV lower (3% of a mean formation energy) in 6 of them, by at most 0.8 eV. The larger ones among them had had about 50 to 65 starts on PET-MAD, where later ones have 112."], "first_starts_that_became_something_else_on_PET-MAD": {"AlH* + Br* + H*": 10, "AlHBr* + H*": 8, "AlH2* + Br*": 8, "Al* + Br* + 2 H*": 6, "others": 2}, "adsorption_energy_eV": {"reaction": "AlH2Br(g) → AlH2Br*", "rev-vdW-DF2": -3.41, "r²SCAN+rVV10": -3.89, "optB88-vdW": -3.29, "RPBE": -2.91, "range": "0.98 eV, 29% of their mean size (0.60 eV without RPBE)", "signs": "agree"}, "formation_energy_eV": {"reaction": "Al(solid) + HBr(g) + 0.5 H2(g) → AlH2Br*", "rev-vdW-DF2": -3.58, "r²SCAN+rVV10": -3.99, "optB88-vdW": -3.67, "RPBE": -3.12, "range": "0.87 eV, 24% of their mean size (0.41 eV without RPBE)", "signs": "agree"}, "desorption": {"about": "Whole, by detailed balance with an ideal gas, assuming that every collision sticks with no barrier, on 15 sites a nm². It may react sooner. The adsorbate's atoms vibrate harmonically on a rigid slab, with imaginary modes and those under 50 cm⁻¹ raised to that, which understates the entropy of what is loosely bound.", "°C": [200, 300, 400], "rev-vdW-DF2_zero_point_change_on_adsorbing_eV": 0.05, "free_energy_of_adsorption_at_10_Pa_eV": {"rev-vdW-DF2": [-2.12, -1.87, -1.61], "r²SCAN+rVV10": [-2.6, -2.35, -2.1], "optB88-vdW": [-2.01, -1.75, -1.5], "RPBE": [-1.62, -1.37, -1.11]}, "log10_rate_constant_per_s": {"rev-vdW-DF2": [-18.7, -12.6, -8.3], "r²SCAN+rVV10": [-23.9, -16.8, -11.9], "optB88-vdW": [-17.5, -11.5, -7.4], "RPBE": [-13.4, -8.2, -4.5], "range": [10.5, 8.6, 7.4], "range_without_RPBE": [6.4, 5.3, 4.5]}}, "in_rev-vdW-DF2": {"bonded": "Al to 3 W; H to 1 W (×2)", "bonds_to_the_slab_Å": {"Al1–W(s)": [2.65, 2.65, 2.82], "H3–W(s)": [1.82], "H4–W(s)": [1.82]}, "own_bonds_Å": {"Al1–Br2": 2.26, "Al1–H3": 1.83, "Al1–H4": 1.83}, "bader_charge_e": -0.23, "bader_charges_e": {"Al1": 1.71, "Br2": -0.76, "H3": -0.59, "H4": -0.59}, "work_function_eV": {"clean": 5.02, "with_it": 5.37}, "d_band_centre_of_the_bonded_atoms_when_clean_eV": 0.0, "largest_move_of_a_slab_atom_Å": 0.08, "wavenumbers_cm-1": "23 39 107 152 215 289 344 475 970 986 1554 1563", "poses_and_their_eV_above_it_on_the_structures_mesh": [["Al to 3 W; H to 1 W (×2)", 0.0], ["Al to 3 W; H to 1 W (×2)", 0.07], ["Al to 4 W; Br to 1 W; H to 1 W (×2)", 0.24]], "structure_Å": "Al1 0.00 0.00 2.14; Br2 -0.21 0.15 4.39; H3 -0.29 -1.78 1.86; H4 1.58 0.87 1.86; W(s) -0.59 -1.54 0.07; W(s) -1.52 1.07 0.02; W(s) 1.26 1.07 0.07"}, "doubts": ["Some of these results are doubtful; see the notes after them."], "notes_on_the_results": {"doubts": ["In DFT 1 of its 4 starts didn't stay whole, and the lowest of those became AlHBr* + H*, so this minimum may be a high and short-lived one, whose energy is no guide to how strongly the face binds it."]}, "run_times": ["a search for a fragment's poses with the learned potential PET-MAD (68 atoms): 198 s on 16 vCPUs (Intel Xeon).", "relaxations with a learned potential, and not DFT (68 atoms): 19 s on one shared H100.", "rev-vdW-DF2 relaxation of a slab, 5 runs (64 to 68 atoms): 78 to 401 s each on 16 vCPUs (AMD EPYC, Intel Xeon).", "rev-vdW-DF2 single point on a slab, with a search for lower electronic states, 3 runs (64 to 68 atoms): 122 to 383 s each on 16 vCPUs (AMD EPYC, Intel Xeon).", "r²SCAN+rVV10 single point on a slab, with a search for lower electronic states, 2 runs (64 to 68 atoms): 151 to 187 s each on 16 vCPUs (AMD EPYC, Intel Xeon).", "optB88-vdW single point on a slab, with a search for lower electronic states, 2 runs (64 to 68 atoms): 45 to 165 s each on 16 vCPUs (AMD EPYC, Intel Xeon).", "RPBE single point on a slab, with a search for lower electronic states, 2 runs (64 to 68 atoms): 29 to 103 s each on 16 vCPUs (AMD EPYC, Intel Xeon).", "rev-vdW-DF2 force constants of an adsorbate by finite differences in the DFT code (68 atoms): 1,001 s on 16 vCPUs (Intel Xeon)."]}